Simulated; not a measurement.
{"title": "Solution and diffusion of O in amorphous Ru₄₆W₂₈N₂₆", "host": "amorphous Ru₄₆W₂₈N₂₆", "guest": "O", "method": "Plane-wave PAW DFT in VASP 6.6.1, as means over periodic cells of 100 to 120 atoms that learned potentials quenched. The learned potential PET-MAD-S 1.6 mapped the guest's sites and hops. r²SCAN chose among them, and relaxed the lowest site and the highest saddle. PBEsol and RPBE are single points on those structures, scaled to their own volumes of the host, and may themselves prefer others. The searches, relaxations and vibrations used 400 eV, the k-point (¼, ¼, ¼), Gaussian smearing of 0.15 eV and, for most elements, cheaper PAW files. The final single points used 500 eV, a shifted 2×2×2 mesh and smearing of 0.1 eV, extrapolated to none, with the files N_GW_new, O_GW_new, Ru_pv, W_sv. Atoms were moved without spin. r²SCAN's final run was repeated from starting moments for the glass alone, and for another structure if that or a rough test of its own gained over 0.01 eV. The lower counts, and the other methods have no spin. r²SCAN favours moments, so a few μB in a cell needn't mean that the real glass is magnetic. The potential's own forces on the glass alone were subtracted from it, and we added weak springs against the glass's rearrangements, which it puts too low. Sites and tops were ranked by DFT's single points, less the potential's estimate of their further relaxation, and it also chose the steps of DFT's relaxations. The highest saddle was converged on DFT's forces, has a negative curvature along its mode, and was relaxed to both sides. The energies of the other sites and tops are r²SCAN's single points at structures that the potential relaxed, and so are too high, and can lie over the converged saddle. The chain's neighbours and jumps are all the potential's, and its sample of places is spread evenly over the potential's ranking.", "lab_check": "This sort of case hasn't been checked against measurements. For H in metallic glasses, the same calculation mostly gave barriers that were too high, by 30 to 80%, and too low a D.", "known_errors": "Six cells with H, O or F were repeated in r²SCAN in four ways: on a 3×3×3 mesh, at 600 eV with more exact PAW files, relaxed on the final settings, and in a second program (our DFT code). The activation energy of diffusion moved by at most 0.08 eV or 6%, and the solution energy by at most 0.03 eV or 14% for H, and 0.11 eV or 3% for O and F. The search can err by more. A harder map, from another seed, changed neither energy in three cells with H. In six with O or F it left the solution energy alone, and changed the activation energy by −7 to +3%, or once by −13% through a fall of the glass's own. In three with Cl it moved the solution energy by −0.9 to +0.2 eV (up to 70%), and the activation energy by −8 to +39%. Relaxing four more sites in DFT gave a lower total energy in 2 of 12 cells with O or F, by 8 and 24% of the activation energy, perhaps through falls of the glass's own. No other guest had these tests. They came before a further search, with the guest in each host atom's place, which a cell names if it had it. Between the cells of one glass, the activation energy of diffusion has a standard deviation of about 15%. The solution energy's is 0.06 eV for H in alloys and 0.2 eV in nitrides and carbides (of a typical 0.4 eV), 0.2 to 0.3 eV for N, O and F (about 10%), 0.3 to 0.4 eV for B, C and Cl (35 to 50%), and 0.2, 0.45 and 0.7 eV for He, S and Ar (about 20%). Br's is 0.7 eV, as large as its typical value. A smaller difference between two hosts may be chance.", "the_host": {"cells": "3 periodic cells with no surface, chosen from four or five for a low energy and no strong Bragg peak, though so small a cell can be partly ordered or demixed. Learned potentials quenched them from the melt (NEP89, under 1 GPa, at about 9 and 30 K/ps; PET-MAD-S 1.6 at about 200 K/ps), with springs to keep hot anions from pairing. The learned PET-MAD-S 1.6 annealed each briefly and kept whichever of 400 or more local disturbances, swaps of unlike atoms among them, lowered it, and r²SCAN relaxed it to about zero stress, in our DFT code, which also gave its density and modulus. Such a glass can still settle further, and a deposited film can be more porous, less pure or crystalline.", "atoms_in_a_cell": {"N": 28, "Ru": 50, "W": 30}, "density_g_cm3": 13.04, "rough_bulk_modulus_GPa": 260.0}, "definitions": "The guest is one added, neutral atom in a cell of fixed size. No atom is taken out, so a slow reaction with the film could end lower. Its solution energy is that of the lowest site found, over the glass and one atom's share of triplet O₂ gas, in the same method. The activation energy of permeation is that of the highest saddle on the lowest chain of hops found that repeats without end, in whichever direction is easiest, from the same zero, and can be negative. That of diffusion is the difference of the two. Both are for a dilute guest that has found the lowest site, with no pores, surfaces or other guests, and none of the three includes vibrations. A chain restores the glass once in each period, so any easier way that leaves it changed, as by trading places with its atoms, is missed. Sites at which the potential shows that the glass has had a fall of its own aren't used. Where DFT still finds that the glass's moves at the site or the saddle lower it without the guest, that energy counts from the lower glass. The guest's own damage can hide such a fall, and none is taken out of the total energies of the chain and the other places. Vibrations are the guest's own, harmonic, with the host held, and at the saddle the two highest count. All three can be real there, since the unstable mode also moves the host. A zero-point term is to be added to its energy. D can be off by several orders of magnitude, and by most when cold. It's the chain's mean squared jump times the quantum harmonic rate from the lowest site over the highest saddle, with no tunnelling, no other sites filled and no other saddles. Its mean over the cells is geometric. A partial volume comes from the rise in pressure and the host's rough bulk modulus, and so does the estimated change at a relaxed volume, which isn't included in any value. Neighbours are at most 15% farther than the nearest atom, or 28% once each distance is divided by the sum of the two covalent radii. atoms_near gives the x, y and z from the guest, in Å, of the atoms within 3.4 Å. Charges are Bader's.", "means_over_the_cells": {"solution_energy_eV": {"r²SCAN": -2.34, "PBEsol": -2.29, "RPBE": -1.73}, "activation_energy_of_permeation_eV": {"PBEsol": -0.11, "RPBE": 0.27}, "activation_energy_of_diffusion_eV": {"r²SCAN": 2.11, "PBEsol": 2.24, "RPBE": 1.99}, "zero-point_terms_eV": {"r²SCAN": {"solution_energy": 0.04, "activation_energy_of_permeation": 0.03, "activation_energy_of_diffusion": -0.02}}, "log10_of_D_in_m²_per_s": {"25 °C": {"r²SCAN": -42.4, "PBEsol": -44.7, "RPBE": -40.5, "spread": 4.2}, "100 °C": {"r²SCAN": -35.2, "PBEsol": -37.0, "RPBE": -33.7, "spread": 3.4}, "400 °C": {"r²SCAN": -22.6, "PBEsol": -23.5, "RPBE": -21.7, "spread": 1.9}}, "log10_of_the_ideal_gas's_pressure_in_bar_that_half_fills_the_lowest_site": {"25 °C": {"r²SCAN": -69.1, "PBEsol": -67.2, "RPBE": -48.5, "spread": 20.6}, "100 °C": {"r²SCAN": -53.3, "PBEsol": -51.8, "RPBE": -36.8, "spread": 16.5}, "400 °C": {"r²SCAN": -25.3, "PBEsol": -24.5, "RPBE": -16.2, "spread": 9.1}}}, "methods_agree_on_the_sign_of": {"solution_energy": true, "activation_energy_of_permeation": false}, "methods'_spread_as_a_%_of_the_activation_energy_of_diffusion": 12, "by_cell": {"cell 1": {"search": "On the potential, 220 starts, 100 shakes of the lower sites and 495 rough paths gave sites at 157 places over 1 Å apart, and 63 saddles. No saddles were found to join 11 of the paths that were refined, which count by their highest points. In its further search for the lowest site, 1001 starts had the guest in a host atom's place, and that atom in a hole beside it.", "solution_energy_eV": {"r²SCAN": -2.58, "PBEsol": -2.51, "RPBE": -1.89}, "no_activation_energy": "DFT converged no saddle at the highest top of the lowest chain. r²SCAN's single point at the potential's structure for that top lies 2.33 eV over the lowest site, in total energy on the searches' settings.", "r²SCAN": {"lowest_site": {"neighbours_Å": "W 1.95, W 2.11, W 2.15", "charge_e": -1.16, "cell's_moment_μB": {"with_the_guest": 0.0, "glass_alone": 0.0}, "wavenumbers_per_cm": "252, 452, 557", "partial_volume_Å³": 0.9, "estimated_change_at_a_relaxed_volume_eV": -0.01, "host's_largest_move_Å": "N 3.49", "without_the_guest": "the glass relaxes to another state, at +1.18 eV on the searches' settings", "atoms_near": "W -1.95 -0.07 -0.06; W 0.86 -1.07 -1.61; W -0.01 1.56 1.49; N -1.12 -1.63 -1.78; N 0.77 0.62 -2.68; N -0.03 2.91 -0.04; N 2.07 1.78 1.23; N -2.37 -1.39 1.37; Ru 2.94 -0.90 -0.39; N 1.00 -3.04 -0.78; N 2.55 -1.78 1.36"}, "total_energies_over_the_lowest_site's_on_the_searches'_settings_eV": {"an_even_sample_of_the_places": [["2 Ru, 3 W", 1.17], ["2 Ru, 1 W", 1.25], ["3 Ru, 2 W", 1.79], ["2 Ru, 2 W", 2.04], ["3 Ru, 1 W", 2.3], ["3 Ru", 2.42], ["4 Ru, 1 W", 2.69], ["2 Ru, 2 W", 2.87], ["2 Ru, 2 W", 3.15], ["1 N, 1 Ru, 1 W", 3.84]]}}}, "cell 2": {"search": "On the potential, 220 starts, 100 shakes of the lower sites and 859 rough paths gave sites at 169 places over 1 Å apart, and 103 saddles. No saddles were found to join 40 of the paths that were refined, which count by their highest points. In its further search for the lowest site, 983 starts had the guest in a host atom's place, and that atom in a hole beside it.", "solution_energy_eV": {"r²SCAN": -2.16, "PBEsol": -2.0, "RPBE": -1.59}, "no_activation_energy": "DFT converged no saddle at the highest top of the lowest chain. r²SCAN's single point at the potential's structure for that top lies 2.68 eV over the lowest site, in total energy on the searches' settings.", "r²SCAN": {"lowest_site": {"neighbours_Å": "W 2.08, W 2.09, W 2.12, W 2.29", "charge_e": -1.17, "cell's_moment_μB": {"with_the_guest": 0.0, "glass_alone": 0.0}, "wavenumbers_per_cm": "444, 498, 560", "partial_volume_Å³": 9.8, "estimated_change_at_a_relaxed_volume_eV": -0.15, "host's_largest_move_Å": "N 2.31", "without_the_guest": "the glass relaxes to another state, at +0.63 eV on the searches' settings", "atoms_near": "W -0.96 -1.64 -0.85; W -1.43 1.41 0.60; W 0.77 0.26 -1.95; W 2.24 0.18 0.39; N 1.69 1.76 -0.69; N 1.50 -0.83 1.90; N -0.08 1.47 2.14; N -2.25 -0.16 1.55; Ru 1.73 -2.08 -0.77; N -1.25 -2.32 1.01; N -0.93 -0.52 -2.64; Ru -2.04 1.03 -1.92; W 0.41 -2.34 2.06; W 1.01 2.86 1.16; W 0.27 3.04 -1.47"}, "total_energies_over_the_lowest_site's_on_the_searches'_settings_eV": {"an_even_sample_of_the_places": [["2 Ru, 2 W", 1.14], ["2 Ru, 2 W", 1.61], ["3 Ru, 1 W", 1.6], ["3 Ru, 1 W", 1.98], ["4 Ru", 1.83], ["2 Ru, 2 W", 1.79], ["1 N, 2 Ru, 1 W", 2.24], ["4 Ru, 1 W", 2.86], ["2 Ru, 2 W", 2.54], ["1 N, 3 Ru, 2 W", 3.35]]}}}, "cell 3": {"search": "On the potential, 220 starts, 100 shakes of the lower sites and 725 rough paths gave sites at 162 places over 1 Å apart, and 46 saddles. No saddles were found to join 20 of the paths that were refined, which count by their highest points. In its further search for the lowest site, 996 starts had the guest in a host atom's place, and that atom in a hole beside it.", "solution_energy_eV": {"r²SCAN": -2.29, "PBEsol": -2.35, "RPBE": -1.73}, "activation_energy_of_permeation_eV": {"PBEsol": -0.11, "RPBE": 0.27}, "activation_energy_of_diffusion_eV": {"r²SCAN": 2.11, "PBEsol": 2.24, "RPBE": 1.99}, "r²SCAN": {"lowest_site": {"neighbours_Å": "W 2.00, Ru 2.07, W 2.07, W 2.21", "charge_e": -1.15, "cell's_moment_μB": {"with_the_guest": 0.0, "glass_alone": 0.0}, "wavenumbers_per_cm": "463, 511, 550", "partial_volume_Å³": 6.5, "estimated_change_at_a_relaxed_volume_eV": -0.08, "host's_largest_move_Å": "N 1.66", "without_the_guest": "the glass relaxes to another state, at -0.12 eV on the searches' settings", "atoms_near": "W -0.90 0.72 1.64; Ru 1.25 -1.45 0.78; W -1.33 -1.59 -0.16; W 1.10 1.67 -0.94; N -0.89 1.79 -1.39; N 2.42 0.16 -0.46; N -1.51 -0.69 -1.88; W -2.74 0.89 -0.91; N 1.00 -0.14 -2.92; Ru -0.63 -1.66 2.69; Ru 1.14 2.90 1.09; W 2.89 0.77 1.40; W -0.80 0.68 -3.16"}, "highest_saddle": {"neighbours_Å": "W 1.95, Ru 1.98, Ru 2.00", "charge_e": -1.0, "cell's_moment_μB": {"with_the_guest": 0.0, "glass_alone": 0.0}, "wavenumbers_per_cm": "235, 562, 674", "partial_volume_Å³": 10.9, "estimated_change_at_a_relaxed_volume_eV": -0.17, "host's_largest_move_Å": "N 0.35", "without_the_guest": "the glass relaxes back", "atoms_near": "W 1.51 0.58 1.09; Ru -1.57 1.14 0.37; Ru -1.06 -1.60 -0.56; N -1.48 0.94 -1.66; N 1.58 -1.44 1.14; N 0.52 -1.61 -1.80; N 1.51 1.92 -0.39; Ru 0.51 0.32 -2.46; Ru -1.30 -1.18 2.03; Ru -0.30 1.42 2.62; W 0.01 3.15 0.24; W 0.82 -3.18 0.41"}, "total_energies_over_the_lowest_site's_on_the_searches'_settings_eV": {"an_even_sample_of_the_places": [["4 Ru, 1 W", 1.36], ["3 Ru, 1 W", 1.68], ["3 Ru, 1 W", 1.85], ["4 Ru, 1 W", 1.86], ["4 Ru, 1 W", 2.42], ["3 Ru, 1 W", 2.52], ["3 Ru, 1 W", 2.46], ["3 Ru, 1 W", 2.57], ["3 Ru, 2 W", 2.93], ["1 N, 1 Ru, 2 W", 4.34]], "one_period_of_the_chain": [{"from": "4 Ru, 1 W", "site_eV": 1.62, "jump_Å": 2.2, "through": "3 Ru, 1 W", "converged_saddle_eV": 2.28}, {"from": "2 Ru, 1 W", "site_eV": 2.12, "jump_Å": 0.2, "through": "2 Ru, 1 W", "top_eV": 2.02}, {"from": "2 Ru, 1 W", "site_eV": 2.02, "jump_Å": 2.0, "through": "1 Ru, 1 W", "rough_path's_top_eV": 2.21}, {"from": "2 Ru, 1 W", "site_eV": 1.22, "jump_Å": 0.6, "through": "1 Ru, 1 W", "top_eV": 1.27}, {"from": "1 Ru, 1 W", "site_eV": 1.25, "jump_Å": 1.5, "through": "1 Ru, 2 W", "top_eV": 1.52}, {"from": "2 Ru, 2 W", "site_eV": 0.7, "jump_Å": 2.0, "through": "1 Ru, 2 W", "top_eV": 1.65}, {"from": "1 Ru, 2 W", "site_eV": 1.45, "jump_Å": 0.4, "through": "1 N, 1 Ru, 3 W", "top_eV": 1.68}, {"from": "1 Ru, 3 W", "site_eV": 0.31, "jump_Å": 1.9, "through": "1 Ru, 3 W", "top_eV": 2.26}, {"from": "1 Ru, 3 W", "site_eV": 1.83, "jump_Å": 0.2, "through": "1 Ru, 3 W", "top_eV": 1.9}, {"from": "1 Ru, 3 W", "site_eV": 1.69, "jump_Å": 0.5, "through": "2 Ru, 3 W", "top_eV": 1.72}, {"from": "2 Ru, 3 W", "site_eV": 1.5, "jump_Å": 1.7, "through": "1 Ru, 2 W", "top_eV": 1.88}, {"from": "2 Ru, 2 W", "site_eV": 1.35, "jump_Å": 0.4, "through": "2 Ru, 2 W", "top_eV": 1.46}, {"from": "2 Ru, 2 W", "site_eV": 1.51, "jump_Å": 1.4, "through": "3 Ru, 1 W", "top_eV": 2.18}, {"from": "2 Ru, 2 W", "site_eV": 1.39, "jump_Å": 0.2, "saddle": "none on the potential"}, {"from": "2 Ru, 2 W", "site_eV": 0.93, "jump_Å": 0.2, "saddle": "none on the potential"}, {"from": "2 Ru, 2 W", "site_eV": 1.31, "jump_Å": 1.1, "through": "1 Ru, 2 W", "rough_path's_top_eV": 2.01}, {"from": "2 Ru, 2 W", "site_eV": 1.77, "jump_Å": 0.8, "through": "2 Ru, 3 W", "top_eV": 1.77}, {"from": "2 Ru, 2 W", "site_eV": 0.94, "jump_Å": 1.7, "through": "1 N, 3 Ru, 2 W", "top_eV": 2.36}, {"from": "3 Ru, 1 W", "site_eV": 2.21, "jump_Å": 0.2, "through": "3 Ru, 1 W", "top_eV": 2.22}, {"from": "3 Ru, 1 W", "site_eV": 1.86, "jump_Å": 1.2, "through": "2 Ru, 1 W", "rough_path's_top_eV": 2.01}, {"from": "3 Ru, 1 W", "site_eV": 1.24, "jump_Å": 1.6, "through": "4 Ru", "converged_saddle_eV": 2.2}, {"from": "5 Ru", "site_eV": 2.5, "jump_Å": 1.7, "through": "4 Ru", "top_eV": 2.5}, {"from": "3 Ru, 1 W", "site_eV": 1.21, "jump_Å": 1.0, "through": "2 Ru, 1 W", "top_eV": 1.47}, {"from": "3 Ru, 1 W", "site_eV": 1.41, "jump_Å": 0.5, "through": "2 Ru, 1 W", "top_eV": 1.33}, {"from": "2 Ru, 1 W", "site_eV": 1.08, "jump_Å": 1.3, "through": "2 Ru, 1 W", "top_eV": 1.14}, {"from": "3 Ru, 1 W", "site_eV": 0.59, "jump_Å": 2.3, "through": "2 Ru, 1 W", "top_eV": 1.95}, {"from": "2 Ru, 3 W", "site_eV": 1.38, "jump_Å": 1.2, "through": "3 Ru, 3 W", "top_eV": 1.73}, {"from": "2 Ru, 2 W", "site_eV": 1.31, "jump_Å": 1.6, "through": "3 Ru, 1 W", "top_eV": 2.27}, {"from": "3 Ru", "site_eV": 2.24, "jump_Å": 1.2, "through": "3 Ru", "top_eV": 2.23}]}}}}, "doubts": ["Some of these results are doubtful; see the notes after them."], "notes_on_the_results": {"doubts": ["In cell 1, at the lowest site one of the host's N atoms has moved 3.5 Å, to another place. The search can miss lower sites of that sort, and the way to this one wasn't calculated.", "In cell 2, at the lowest site one of the host's N atoms has moved 2.3 Å, to another place. The search can miss lower sites of that sort, and the way to this one wasn't calculated.", "In cell 3, some or all of the glass's moves at the lowest site lead, without the guest, to a state 0.10 eV lower in r²SCAN. That energy counts from the lower glass, and the values that rest on it are unsure by as much.", "In cell 3, at the lowest site one of the host's N atoms has moved 1.7 Å, to another place. The search can miss lower sites of that sort, and the way to this one wasn't calculated.", "The mean activation energies are over only 1 of the 3 cells."]}, "run_times": ["r²SCAN relaxation of the glass alone, in VASP, 3 runs (108 atoms): 501 to 1,779 s each on 16 vCPUs (AMD EPYC, Intel Xeon).", "a map of the guest's sites and hops on the learned potential PET-MAD-S 1.6, 3 runs (109 atoms): 5,100 to 9,972 s each on 32 vCPUs (AMD EPYC).", "r²SCAN single points, relaxations and vibrations at the guest's sites, in VASP, 5 runs (109 atoms): 2,008 to 4,911 s each on 32 vCPUs (AMD EPYC, Intel Xeon).", "final r²SCAN single point without spin, in VASP, 10 runs (108 to 109 atoms): 1,103 to 2,338 s each on 32 vCPUs (AMD EPYC, Intel Xeon).", "final r²SCAN single point with spin, in VASP, 3 runs (108 atoms): 3,510 to 8,145 s each on 32 vCPUs (AMD EPYC).", "r²SCAN single points with and without spin, in VASP, 7 runs (108 to 109 atoms): 680 to 982 s each on 16 vCPUs (AMD EPYC, Intel Xeon).", "final PBEsol single point without spin, in VASP, 10 runs (108 to 109 atoms): 505 to 853 s each on 32 vCPUs (AMD EPYC, Intel Xeon).", "final RPBE single point without spin, in VASP, 10 runs (108 to 109 atoms): 541 to 969 s each on 32 vCPUs (AMD EPYC, Intel Xeon).", "r²SCAN relaxation of the glass with its guest taken out, in VASP, 13 runs (108 atoms): 622 to 3,479 s each on 16 vCPUs (AMD EPYC, Intel Xeon).", "r²SCAN single points, saddles and vibrations along the guest's chains of hops, in VASP, 3 runs (109 atoms): 19,986 to 27,158 s each on 32 vCPUs (AMD EPYC).", "the guest in the host's atoms' places, on the learned potential PET-MAD-S 1.6, 3 runs (109 atoms): 1,670 to 2,412 s each on 32 vCPUs (AMD EPYC, Intel Xeon).", "r²SCAN single points of the guest's gas or crystal, in VASP (2 atoms): 526 s on 16 vCPUs (AMD EPYC).", "PBEsol single points of the guest's gas or crystal, in VASP (2 atoms): 488 s on 16 vCPUs (AMD EPYC).", "RPBE single points of the guest's gas or crystal, in VASP (2 atoms): 416 s on 16 vCPUs (AMD EPYC)."]}